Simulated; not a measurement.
{"formula": "ZnInGaO4", "crystal": "ordered InGaZnO4", "space_group": "R3m", "property": "how much a point defect lowers the lattice thermal conductivity", "of": {"defect": "P between the atoms", "charge": 5, "unpaired_electrons": 0, "masses_amu": {"P": 31.0}, "1e20_per_cm3_as_percent_of_the_atoms": 0.12}, "method": {"programs": "VASP 6.6.1, with our own scripts for the relaxations and force constants", "steps": ["The defect's spin and starting structure were taken from a separate search of ours in VASP, among several structures. ", "The aim was to relax it in r²SCAN in supercells of 63 and 175 sites, and in HSE06 and PBEsol in 63, in a uniform background charge, and to take its force constants from moving the nearby atoms by ±0.02 Å, for its scattering of phonons. The runs have a cutoff of 420 eV and one k-point, away from Γ."], "sites_in_the_supercells": {"small": 63, "large": 175}}, "no_result": "Set in the endless crystal, the defect's force constants in r²SCAN leave one distortion unstable, though the supercell showed no clear instability. So it lies too near an instability for harmonic scattering rates. Set in the endless crystal, the defect's force constants in HSE06 leave one distortion unstable, though the supercell showed no clear instability. So it lies too near an instability for harmonic scattering rates. Set in the endless crystal, the defect's force constants in PBEsol leave one distortion unstable, though the supercell showed no clear instability. So it lies too near an instability for harmonic scattering rates.", "structure": {"host": {"sites_in_r²SCAN": [["Zn", "3a", 0.0, 0.0, -0.0004], ["In", "3a", 0.0, 0.0, 0.2153], ["Ga", "3a", 0.0, 0.0, 0.4313], ["O", "3a", 0.0, 0.0, 0.0973], ["O", "3a", 0.0, 0.0, 0.3548], ["O", "3a", 0.0, 0.0, 0.507], ["O", "3a", 0.0, 0.0, 0.9232]], "starting_structure": "a calculated one from the Materials Project"}, "the_guest's_place_in_r²SCAN_as_fractions_of_the_cell": [0.001, 0.0, 0.284], "nearby_atoms_in_r²SCAN_in_Å_from_the_guest_with_x_along_a_and_y_in_the_plane_of_a_and_b": [["P", 0.0, 0.0, 0.0], ["O", 0.0, 0.0, 1.53], ["O", 1.27, 0.73, -0.52], ["O", -1.27, 0.73, -0.52], ["O", 0.0, -1.46, -0.52], ["In", -0.01, 0.0, -2.63], ["Zn", 1.95, 1.13, 1.57], ["Zn", -1.95, 1.12, 1.57], ["Zn", 0.0, -2.25, 1.57], ["O", 0.0, 2.01, -2.88], ["O", 1.74, -1.01, -2.88]]}, "notes": ["VASP prints its BRMIX warning once in a charged cell's first, rough run, since that starts from neutral atoms' density. That one is harmless."], "run_times": ["r²SCAN relaxation in VASP, 2 runs (64 atoms): 820 to 1,533 s each on 16 vCPUs (AMD EPYC, Intel Xeon).", "r²SCAN force constants in VASP, 4 runs (64 atoms): 2,567 to 2,997 s each on 16 vCPUs (AMD EPYC, Intel Xeon).", "the change in the force constants, and the supercell's stability, 4 runs: 1 to 2 s each on 4 vCPUs (AMD EPYC, Intel Xeon).", "r²SCAN relaxation in VASP, 4 runs (176 atoms): 896 to 2,027 s each on 32 vCPUs (AMD EPYC, Intel Xeon).", "r²SCAN force constants in VASP, 10 runs (176 atoms): 2,428 to 5,549 s each on 32 vCPUs (AMD EPYC, Intel Xeon).", "the T-matrix, and the Boltzmann equation in phono3py, with no result, 3 runs: 23 to 29 s each on 16 vCPUs (AMD EPYC, Intel Xeon).", "HSE06 relaxation in VASP (64 atoms): 1,716 s on 16 vCPUs (Intel Xeon).", "HSE06 force constants in VASP, 19 runs (64 atoms): 1,581 to 3,518 s each on 16 vCPUs (AMD EPYC, Intel Xeon).", "PBEsol relaxation in VASP (64 atoms): 437 s on 16 vCPUs (Intel Xeon).", "PBEsol force constants in VASP, 2 runs (64 atoms): 1,167 to 3,865 s each on 16 vCPUs (Intel Xeon)."]}